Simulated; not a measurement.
{"series": "On CdF₂(111), one Cd atom takes 1 of an anionic ligand in exchange for the surface's halide", "what_changes": "the ligand", "about": "These values are gathered from the members' own records, and the series may have further members that aren't given here. A pair of members is compared in the methods that have both. The methods disagree on it if two put it in opposite orders, each by more than any stated margin, and it's otherwise too close to tell if one is within that margin. Signs are counted likewise. A percentage is null where the mean size is within the margin. Agreement between methods doesn't show that they're right.", "quantities": [{"quantity": "the energy to take up the last ligand from its acid, in eV", "methods_and_checks": ["A model of a step in thermal atomic layer etching. Materials and reagents are varied systematically, so this pair needn't be a known or workable etch. Each value is the energy of its equation's right side less the left, so a large positive one is a very unfavourable step. What isn't in square brackets is a gas. Each gas is the one written molecule, though some would condense or form dimers, as those of Al and Ga do strongly. Plane-wave PAW DFT, with no zero-point terms. Learned potentials proposed the structures, r²SCAN+rVV10 converged them, and any other method is a single point on those. RPBE has no dispersion term, so can put a state that dispersion binds, as it does a large adsorbed molecule, far too high. This sort missed our check against the temperatures at which chlorosilanes and TiCl₄ begin to etch fluoride powders, which tests only an order. Over 17 cases, the energy of an atom's whole removal from one flat face in r²SCAN+rVV10 put 28 of 38 like pairs (74%) in the measured order, where the mark was 75% and chance gives 50%. Those cases rest on seven slabs, and no other ligand or sort of surface was tested. With two or more ligands on the atom, one search alone can miss a far lower form. "], "members": [{"member": "Br", "note": "[surface] + HBr → [Cd with 1 Br] + HF.", "r²SCAN+rVV10": -1.03, "HSE06-D3(BJ)": -1.22, "rev-vdW-DF2": -0.98, "RPBE": -0.73, "ωB97M-V": -1.01}, {"member": "CH₃", "note": "[surface] + CH₄ → [Cd with 1 CH₃] + HF. By a learned potential, the surface with 1 CH₃ on its Cd atom and 1 F fewer is metastable by about 1.4 eV.", "r²SCAN+rVV10": 2.14, "HSE06-D3(BJ)": 1.91, "rev-vdW-DF2": 1.9, "RPBE": 2.04, "ωB97M-V": 2.13}, {"member": "CH₃COO", "note": "[surface] + CH₃COOH → [Cd with 1 CH₃COO] + HF.", "r²SCAN+rVV10": -0.3, "HSE06-D3(BJ)": -0.35, "rev-vdW-DF2": -0.23, "RPBE": 0.21, "ωB97M-V": -0.29}, {"member": "Cl", "note": "[surface] + HCl → [Cd with 1 Cl] + HF.", "r²SCAN+rVV10": -0.76, "HSE06-D3(BJ)": -0.91, "rev-vdW-DF2": -0.73, "RPBE": -0.52, "ωB97M-V": -0.76}, {"member": "C₂H₅", "note": "[surface] + C₂H₆ → [Cd with 1 C₂H₅] + HF. By a learned potential, the surface with 1 C₂H₅ on its Cd atom and 1 F fewer is metastable by about 1.2 eV.", "r²SCAN+rVV10": 2.11, "HSE06-D3(BJ)": 1.9, "rev-vdW-DF2": 1.88, "RPBE": 2.23, "ωB97M-V": 2.15}, {"member": "H", "note": "[surface] + H₂ → [Cd with 1 H] + HF. By a learned potential, the surface with 1 H on its Cd atom and 1 F fewer is metastable by about 3.0 eV.", "r²SCAN+rVV10": 1.49, "HSE06-D3(BJ)": 1.22, "rev-vdW-DF2": 1.24, "RPBE": 1.1, "ωB97M-V": 1.44}, {"member": "HCOO", "note": "[surface] + HCOOH → [Cd with 1 HCOO] + HF. By a learned potential, the surface with 1 HCOO on its Cd atom and 1 F fewer is metastable by about 1.2 eV.", "r²SCAN+rVV10": -0.27, "HSE06-D3(BJ)": -0.3, "rev-vdW-DF2": -0.19, "RPBE": 0.19, "ωB97M-V": -0.25}, {"member": "I", "note": "[surface] + HI → [Cd with 1 I] + HF.", "r²SCAN+rVV10": -1.22, "HSE06-D3(BJ)": -1.48, "rev-vdW-DF2": -1.18, "RPBE": -0.85, "ωB97M-V": -1.19}, {"member": "Me₂amd", "note": "[surface] + H(Me₂amd) → [Cd with 1 Me₂amd] + HF. Me₂amd is N,N'-dimethylacetamidinate. By a learned potential, the surface with 1 Me₂amd on its Cd atom and 1 F fewer is metastable by about 0.4 eV.", "r²SCAN+rVV10": 0.15, "HSE06-D3(BJ)": 0.09, "rev-vdW-DF2": 0.16, "RPBE": 1.08, "ωB97M-V": 0.19}, {"member": "NMe₂", "note": "[surface] + HNMe₂ → [Cd with 1 NMe₂] + HF. NMe₂ is dimethylamide. By a learned potential, the surface with 1 NMe₂ on its Cd atom and 1 F fewer is metastable by about 1.3 eV.", "r²SCAN+rVV10": 0.99, "HSE06-D3(BJ)": 0.9, "rev-vdW-DF2": 0.87, "RPBE": 1.46, "ωB97M-V": 1.04}, {"member": "OCH₃", "note": "[surface] + CH₃OH → [Cd with 1 OCH₃] + HF. By a learned potential, the surface with 1 OCH₃ on its Cd atom and 1 F fewer is metastable by about 0.7 eV.", "r²SCAN+rVV10": 0.3, "HSE06-D3(BJ)": 0.24, "rev-vdW-DF2": 0.2, "RPBE": 0.44, "ωB97M-V": 0.3}, {"member": "acac", "note": "[surface] + Hacac → [Cd with 1 acac] + HF. acac is acetylacetonate.", "r²SCAN+rVV10": -0.04, "HSE06-D3(BJ)": -0.09, "rev-vdW-DF2": 0.18, "RPBE": 1.2, "ωB97M-V": -0.07}, {"member": "hfac", "note": "[surface] + Hhfac → [Cd with 1 hfac] + HF. hfac is hexafluoroacetylacetonate.", "r²SCAN+rVV10": -0.1, "HSE06-D3(BJ)": -0.06, "rev-vdW-DF2": 0.13, "RPBE": 0.86, "ωB97M-V": -0.09}], "agreement": {"margin": 0.03, "all methods but RPBE": {"on_each_member's_sign": {"agree": 11, "disagree": 2}, "on_each_pair's_order": {"agree": 72, "disagree": 0, "too_close_to_tell": 6}}, "all methods": {"on_each_member's_sign": {"agree": 9, "disagree": 4}, "on_each_pair's_order": {"agree": 67, "disagree": 6, "too_close_to_tell": 5}}, "HSE06-D3(BJ) against r²SCAN+rVV10": {"on_each_member's_sign": {"agree": 13, "disagree": 0}, "on_each_pair's_order": {"agree": 75, "disagree": 0, "too_close_to_tell": 3}, "mean_difference": -0.124, "mean_absolute_difference_as_percent_of_the_mean_size": 15.5, "mean_absolute_difference_in_changes_between_members_as_percent_of_their_mean_size": 9.1}, "rev-vdW-DF2 against r²SCAN+rVV10": {"on_each_member's_sign": {"agree": 11, "disagree": 2}, "on_each_pair's_order": {"agree": 73, "disagree": 0, "too_close_to_tell": 5}, "mean_difference": -0.0162, "mean_absolute_difference_as_percent_of_the_mean_size": 15.3, "mean_absolute_difference_in_changes_between_members_as_percent_of_their_mean_size": 14.6}, "ωB97M-V against r²SCAN+rVV10": {"on_each_member's_sign": {"agree": 13, "disagree": 0}, "on_each_pair's_order": {"agree": 75, "disagree": 0, "too_close_to_tell": 3}, "mean_difference": 0.01, "mean_absolute_difference_as_percent_of_the_mean_size": 2.8, "mean_absolute_difference_in_changes_between_members_as_percent_of_their_mean_size": 2.6}, "RPBE against r²SCAN+rVV10": {"on_each_member's_sign": {"agree": 9, "disagree": 4}, "on_each_pair's_order": {"agree": 69, "disagree": 6, "too_close_to_tell": 3}, "mean_difference": 0.404, "mean_absolute_difference_as_percent_of_the_mean_size": 57.2, "mean_absolute_difference_in_changes_between_members_as_percent_of_their_mean_size": 40.0}}}, {"quantity": "the energy for the atom to leave with its ligands, in eV", "methods_and_checks": ["A model of a step in thermal atomic layer etching. Materials and reagents are varied systematically, so this pair needn't be a known or workable etch. Each value is the energy of its equation's right side less the left, so a large positive one is a very unfavourable step. What isn't in square brackets is a gas. Each gas is the one written molecule, though some would condense or form dimers, as those of Al and Ga do strongly. Plane-wave PAW DFT, with no zero-point terms. Learned potentials proposed the structures, r²SCAN+rVV10 converged them, and any other method is a single point on those. RPBE has no dispersion term, so can put a state that dispersion binds, as it does a large adsorbed molecule, far too high. This sort missed our check against the temperatures at which chlorosilanes and TiCl₄ begin to etch fluoride powders, which tests only an order. Over 17 cases, the energy of an atom's whole removal from one flat face in r²SCAN+rVV10 put 28 of 38 like pairs (74%) in the measured order, where the mark was 75% and chance gives 50%. Those cases rest on seven slabs, and no other ligand or sort of surface was tested. With two or more ligands on the atom, one search alone can miss a far lower form. "], "members": [{"member": "Br", "note": "[Cd with 1 Br] → [vacancy] + CdFBr.", "r²SCAN+rVV10": 4.72, "HSE06-D3(BJ)": 4.24, "rev-vdW-DF2": 3.74, "RPBE": 2.12, "ωB97M-V": 4.6}, {"member": "CH₃", "note": "[Cd with 1 CH₃] → [vacancy] + CdF(CH₃). By a learned potential, the surface with 1 CH₃ on its Cd atom and 1 F fewer is metastable by about 1.4 eV.", "r²SCAN+rVV10": 3.11, "HSE06-D3(BJ)": 2.66, "rev-vdW-DF2": 2.27, "RPBE": 0.82, "ωB97M-V": 3.03}, {"member": "CH₃COO", "note": "[Cd with 1 CH₃COO] → [vacancy] + CdF(CH₃COO).", "r²SCAN+rVV10": 4.73, "HSE06-D3(BJ)": 4.24, "rev-vdW-DF2": 3.73, "RPBE": 2.02, "ωB97M-V": 4.66}, {"member": "Cl", "note": "[Cd with 1 Cl] → [vacancy] + CdFCl.", "r²SCAN+rVV10": 4.71, "HSE06-D3(BJ)": 4.2, "rev-vdW-DF2": 3.72, "RPBE": 2.16, "ωB97M-V": 4.61}, {"member": "C₂H₅", "note": "[Cd with 1 C₂H₅] → [vacancy] + CdF(C₂H₅). By a learned potential, the surface with 1 C₂H₅ on its Cd atom and 1 F fewer is metastable by about 1.2 eV.", "r²SCAN+rVV10": 3.21, "HSE06-D3(BJ)": 2.75, "rev-vdW-DF2": 2.35, "ωB97M-V": 3.11}, {"member": "H", "note": "[Cd with 1 H] → [vacancy] + CdHF. By a learned potential, the surface with 1 H on its Cd atom and 1 F fewer is metastable by about 3.0 eV.", "r²SCAN+rVV10": 3.25, "HSE06-D3(BJ)": 2.81, "rev-vdW-DF2": 2.47, "RPBE": 1.24, "ωB97M-V": 3.17}, {"member": "HCOO", "note": "[Cd with 1 HCOO] → [vacancy] + CdF(HCOO). By a learned potential, the surface with 1 HCOO on its Cd atom and 1 F fewer is metastable by about 1.2 eV.", "r²SCAN+rVV10": 4.69, "HSE06-D3(BJ)": 4.18, "rev-vdW-DF2": 3.69, "RPBE": 2.03, "ωB97M-V": 4.62}, {"member": "I", "note": "[Cd with 1 I] → [vacancy] + CdFI.", "r²SCAN+rVV10": 4.72, "HSE06-D3(BJ)": 4.29, "rev-vdW-DF2": 3.76, "RPBE": 2.07, "ωB97M-V": 4.59}, {"member": "Me₂amd", "note": "[Cd with 1 Me₂amd] → [vacancy] + CdF(Me₂amd). By a learned potential, the surface with 1 Me₂amd on its Cd atom and 1 F fewer is metastable by about 0.4 eV.", "r²SCAN+rVV10": 4.48, "HSE06-D3(BJ)": 3.94, "rev-vdW-DF2": 3.52, "RPBE": 1.38, "ωB97M-V": 4.38}, {"member": "NMe₂", "note": "[Cd with 1 NMe₂] → [vacancy] + CdF(NMe₂). By a learned potential, the surface with 1 NMe₂ on its Cd atom and 1 F fewer is metastable by about 1.3 eV.", "r²SCAN+rVV10": 4.38, "HSE06-D3(BJ)": 3.86, "rev-vdW-DF2": 3.42, "RPBE": 1.59, "ωB97M-V": 4.3}, {"member": "OCH₃", "note": "[Cd with 1 OCH₃] → [vacancy] + CdF(OCH₃). By a learned potential, the surface with 1 OCH₃ on its Cd atom and 1 F fewer is metastable by about 0.7 eV.", "r²SCAN+rVV10": 4.88, "HSE06-D3(BJ)": 4.36, "rev-vdW-DF2": 3.93, "RPBE": 2.39, "ωB97M-V": 4.85}, {"member": "acac", "note": "[Cd with 1 acac] → [vacancy] + CdF(acac).", "r²SCAN+rVV10": 4.45, "HSE06-D3(BJ)": 3.92, "rev-vdW-DF2": 3.37, "RPBE": 1.08, "ωB97M-V": 4.35}, {"member": "hfac", "note": "[Cd with 1 hfac] → [vacancy] + CdF(hfac).", "r²SCAN+rVV10": 4.43, "HSE06-D3(BJ)": 3.82, "rev-vdW-DF2": 3.36, "RPBE": 1.35, "ωB97M-V": 4.31}]}, {"quantity": "the energy of the whole removal from this site, in eV", "methods_and_checks": ["A model of a step in thermal atomic layer etching. Materials and reagents are varied systematically, so this pair needn't be a known or workable etch. Each value is the energy of its equation's right side less the left, so a large positive one is a very unfavourable step. What isn't in square brackets is a gas. Each gas is the one written molecule, though some would condense or form dimers, as those of Al and Ga do strongly. Plane-wave PAW DFT, with no zero-point terms. Learned potentials proposed the structures, r²SCAN+rVV10 converged them, and any other method is a single point on those. RPBE has no dispersion term, so can put a state that dispersion binds, as it does a large adsorbed molecule, far too high. This sort missed our check against the temperatures at which chlorosilanes and TiCl₄ begin to etch fluoride powders, which tests only an order. Over 17 cases, the energy of an atom's whole removal from one flat face in r²SCAN+rVV10 put 28 of 38 like pairs (74%) in the measured order, where the mark was 75% and chance gives 50%. Those cases rest on seven slabs, and no other ligand or sort of surface was tested. With two or more ligands on the atom, one search alone can miss a far lower form. "], "members": [{"member": "Br", "note": "[surface] + HBr → [vacancy] + CdFBr + HF.", "r²SCAN+rVV10": 3.69, "HSE06-D3(BJ)": 3.02, "rev-vdW-DF2": 2.75, "RPBE": 1.4, "ωB97M-V": 3.59}, {"member": "CH₃", "note": "[surface] + CH₄ → [vacancy] + CdF(CH₃) + HF.", "r²SCAN+rVV10": 5.25, "HSE06-D3(BJ)": 4.57, "rev-vdW-DF2": 4.17, "RPBE": 2.86, "ωB97M-V": 5.15}, {"member": "CH₃COO", "note": "[surface] + CH₃COOH → [vacancy] + CdF(CH₃COO) + HF.", "r²SCAN+rVV10": 4.43, "HSE06-D3(BJ)": 3.88, "rev-vdW-DF2": 3.51, "RPBE": 2.23, "ωB97M-V": 4.37}, {"member": "Cl", "note": "[surface] + HCl → [vacancy] + CdFCl + HF.", "r²SCAN+rVV10": 3.94, "HSE06-D3(BJ)": 3.29, "rev-vdW-DF2": 2.99, "RPBE": 1.64, "ωB97M-V": 3.84}, {"member": "C₂H₅", "note": "[surface] + C₂H₆ → [vacancy] + CdF(C₂H₅) + HF.", "r²SCAN+rVV10": 5.33, "HSE06-D3(BJ)": 4.66, "rev-vdW-DF2": 4.23, "RPBE": 2.95, "ωB97M-V": 5.26}, {"member": "H", "note": "[surface] + H₂ → [vacancy] + CdHF + HF.", "r²SCAN+rVV10": 4.74, "HSE06-D3(BJ)": 4.03, "rev-vdW-DF2": 3.72, "RPBE": 2.34, "ωB97M-V": 4.61}, {"member": "HCOO", "note": "[surface] + HCOOH → [vacancy] + CdF(HCOO) + HF.", "r²SCAN+rVV10": 4.42, "HSE06-D3(BJ)": 3.88, "rev-vdW-DF2": 3.5, "RPBE": 2.22, "ωB97M-V": 4.37}, {"member": "I", "note": "[surface] + HI → [vacancy] + CdFI + HF.", "r²SCAN+rVV10": 3.5, "HSE06-D3(BJ)": 2.81, "rev-vdW-DF2": 2.58, "RPBE": 1.22, "ωB97M-V": 3.4}, {"member": "Me₂amd", "note": "[surface] + H(Me₂amd) → [vacancy] + CdF(Me₂amd) + HF.", "r²SCAN+rVV10": 4.64, "HSE06-D3(BJ)": 4.03, "rev-vdW-DF2": 3.68, "RPBE": 2.46, "ωB97M-V": 4.57}, {"member": "NMe₂", "note": "[surface] + HNMe₂ → [vacancy] + CdF(NMe₂) + HF.", "r²SCAN+rVV10": 5.37, "HSE06-D3(BJ)": 4.76, "rev-vdW-DF2": 4.29, "RPBE": 3.05, "ωB97M-V": 5.35}, {"member": "OCH₃", "note": "[surface] + CH₃OH → [vacancy] + CdF(OCH₃) + HF.", "r²SCAN+rVV10": 5.18, "HSE06-D3(BJ)": 4.6, "rev-vdW-DF2": 4.13, "RPBE": 2.83, "ωB97M-V": 5.16}, {"member": "acac", "note": "[surface] + Hacac → [vacancy] + CdF(acac) + HF.", "r²SCAN+rVV10": 4.41, "HSE06-D3(BJ)": 3.83, "rev-vdW-DF2": 3.55, "RPBE": 2.28, "ωB97M-V": 4.28}, {"member": "hfac", "note": "[surface] + Hhfac → [vacancy] + CdF(hfac) + HF.", "r²SCAN+rVV10": 4.33, "HSE06-D3(BJ)": 3.76, "rev-vdW-DF2": 3.48, "RPBE": 2.21, "ωB97M-V": 4.22}], "agreement": {"margin": 0.03, "all methods but RPBE": {"on_each_member's_sign": {"agree": 13, "disagree": 0}, "on_each_pair's_order": {"agree": 71, "disagree": 2, "too_close_to_tell": 5}}, "all methods": {"on_each_member's_sign": {"agree": 13, "disagree": 0}, "on_each_pair's_order": {"agree": 71, "disagree": 3, "too_close_to_tell": 4}}, "HSE06-D3(BJ) against r²SCAN+rVV10": {"on_each_member's_sign": {"agree": 13, "disagree": 0}, "on_each_pair's_order": {"agree": 73, "disagree": 0, "too_close_to_tell": 5}, "mean_difference": -0.624, "mean_absolute_difference_as_percent_of_the_mean_size": 13.7, "mean_absolute_difference_in_changes_between_members_as_percent_of_their_mean_size": 9.4}, "rev-vdW-DF2 against r²SCAN+rVV10": {"on_each_member's_sign": {"agree": 13, "disagree": 0}, "on_each_pair's_order": {"agree": 73, "disagree": 0, "too_close_to_tell": 5}, "mean_difference": -0.973, "mean_absolute_difference_as_percent_of_the_mean_size": 21.4, "mean_absolute_difference_in_changes_between_members_as_percent_of_their_mean_size": 13.7}, "ωB97M-V against r²SCAN+rVV10": {"on_each_member's_sign": {"agree": 13, "disagree": 0}, "on_each_pair's_order": {"agree": 74, "disagree": 0, "too_close_to_tell": 4}, "mean_difference": -0.0815, "mean_absolute_difference_as_percent_of_the_mean_size": 1.8, "mean_absolute_difference_in_changes_between_members_as_percent_of_their_mean_size": 5.9}, "RPBE against r²SCAN+rVV10": {"on_each_member's_sign": {"agree": 13, "disagree": 0}, "on_each_pair's_order": {"agree": 71, "disagree": 1, "too_close_to_tell": 6}, "mean_difference": -2.27, "mean_absolute_difference_as_percent_of_the_mean_size": 49.9, "mean_absolute_difference_in_changes_between_members_as_percent_of_their_mean_size": 16.0}}}, {"quantity": "the energy of the whole removal from the bulk crystal, in eV", "methods_and_checks": ["A model of a step in thermal atomic layer etching. Materials and reagents are varied systematically, so this pair needn't be a known or workable etch. Each value is the energy of its equation's right side less the left, so a large positive one is a very unfavourable step. What isn't in square brackets is a gas. Each gas is the one written molecule, though some would condense or form dimers, as those of Al and Ga do strongly. Plane-wave PAW DFT, with no zero-point terms. Learned potentials proposed the structures, r²SCAN+rVV10 converged them, and any other method is a single point on those. RPBE has no dispersion term, so can put a state that dispersion binds, as it does a large adsorbed molecule, far too high. This sort missed our check against the temperatures at which chlorosilanes and TiCl₄ begin to etch fluoride powders, which tests only an order. Over 17 cases, the energy of an atom's whole removal from one flat face in r²SCAN+rVV10 put 28 of 38 like pairs (74%) in the measured order, where the mark was 75% and chance gives 50%. Those cases rest on seven slabs, and no other ligand or sort of surface was tested. With two or more ligands on the atom, one search alone can miss a far lower form. "], "members": [{"member": "Br", "note": "[Cd's share of the crystal] + HBr → CdFBr + HF.", "r²SCAN+rVV10": 2.22, "HSE06-D3(BJ)": 1.75, "rev-vdW-DF2": 1.5, "RPBE": 0.49, "ωB97M-V": 2.07}, {"member": "CH₃", "note": "[Cd's share of the crystal] + CH₄ → CdF(CH₃) + HF.", "r²SCAN+rVV10": 3.78, "HSE06-D3(BJ)": 3.3, "rev-vdW-DF2": 2.91, "RPBE": 1.95, "ωB97M-V": 3.64}, {"member": "CH₃COO", "note": "[Cd's share of the crystal] + CH₃COOH → CdF(CH₃COO) + HF.", "r²SCAN+rVV10": 2.95, "HSE06-D3(BJ)": 2.61, "rev-vdW-DF2": 2.25, "RPBE": 1.33, "ωB97M-V": 2.85}, {"member": "Cl", "note": "[Cd's share of the crystal] + HCl → CdFCl + HF.", "r²SCAN+rVV10": 2.47, "HSE06-D3(BJ)": 2.02, "rev-vdW-DF2": 1.74, "RPBE": 0.73, "ωB97M-V": 2.33}, {"member": "C₂H₅", "note": "[Cd's share of the crystal] + C₂H₆ → CdF(C₂H₅) + HF.", "r²SCAN+rVV10": 3.85, "HSE06-D3(BJ)": 3.39, "rev-vdW-DF2": 2.98, "RPBE": 2.04, "ωB97M-V": 3.74}, {"member": "H", "note": "[Cd's share of the crystal] + H₂ → CdHF + HF.", "r²SCAN+rVV10": 3.27, "HSE06-D3(BJ)": 2.76, "rev-vdW-DF2": 2.46, "RPBE": 1.43, "ωB97M-V": 3.1}, {"member": "HCOO", "note": "[Cd's share of the crystal] + HCOOH → CdF(HCOO) + HF.", "r²SCAN+rVV10": 2.95, "HSE06-D3(BJ)": 2.61, "rev-vdW-DF2": 2.25, "RPBE": 1.31, "ωB97M-V": 2.85}, {"member": "I", "note": "[Cd's share of the crystal] + HI → CdFI + HF.", "r²SCAN+rVV10": 2.03, "HSE06-D3(BJ)": 1.54, "rev-vdW-DF2": 1.32, "RPBE": 0.31, "ωB97M-V": 1.89}, {"member": "Me₂amd", "note": "[Cd's share of the crystal] + H(Me₂amd) → CdF(Me₂amd) + HF.", "r²SCAN+rVV10": 3.16, "HSE06-D3(BJ)": 2.76, "rev-vdW-DF2": 2.43, "RPBE": 1.55, "ωB97M-V": 3.05}, {"member": "NMe₂", "note": "[Cd's share of the crystal] + HNMe₂ → CdF(NMe₂) + HF.", "r²SCAN+rVV10": 3.89, "HSE06-D3(BJ)": 3.49, "rev-vdW-DF2": 3.04, "RPBE": 2.14, "ωB97M-V": 3.83}, {"member": "OCH₃", "note": "[Cd's share of the crystal] + CH₃OH → CdF(OCH₃) + HF.", "r²SCAN+rVV10": 3.7, "HSE06-D3(BJ)": 3.34, "rev-vdW-DF2": 2.87, "RPBE": 1.92, "ωB97M-V": 3.64}, {"member": "acac", "note": "[Cd's share of the crystal] + Hacac → CdF(acac) + HF.", "r²SCAN+rVV10": 2.94, "HSE06-D3(BJ)": 2.56, "rev-vdW-DF2": 2.3, "RPBE": 1.37, "ωB97M-V": 2.76}, {"member": "hfac", "note": "[Cd's share of the crystal] + Hhfac → CdF(hfac) + HF.", "r²SCAN+rVV10": 2.86, "HSE06-D3(BJ)": 2.49, "rev-vdW-DF2": 2.23, "RPBE": 1.3, "ωB97M-V": 2.7}], "agreement": {"margin": 0.03, "all methods but RPBE": {"on_each_member's_sign": {"agree": 13, "disagree": 0}, "on_each_pair's_order": {"agree": 71, "disagree": 3, "too_close_to_tell": 4}}, "all methods": {"on_each_member's_sign": {"agree": 13, "disagree": 0}, "on_each_pair's_order": {"agree": 71, "disagree": 4, "too_close_to_tell": 3}}, "HSE06-D3(BJ) against r²SCAN+rVV10": {"on_each_member's_sign": {"agree": 13, "disagree": 0}, "on_each_pair's_order": {"agree": 73, "disagree": 1, "too_close_to_tell": 4}, "mean_difference": -0.419, "mean_absolute_difference_as_percent_of_the_mean_size": 13.6, "mean_absolute_difference_in_changes_between_members_as_percent_of_their_mean_size": 9.9}, "rev-vdW-DF2 against r²SCAN+rVV10": {"on_each_member's_sign": {"agree": 13, "disagree": 0}, "on_each_pair's_order": {"agree": 72, "disagree": 0, "too_close_to_tell": 6}, "mean_difference": -0.753, "mean_absolute_difference_as_percent_of_the_mean_size": 24.4, "mean_absolute_difference_in_changes_between_members_as_percent_of_their_mean_size": 13.6}, "ωB97M-V against r²SCAN+rVV10": {"on_each_member's_sign": {"agree": 13, "disagree": 0}, "on_each_pair's_order": {"agree": 74, "disagree": 0, "too_close_to_tell": 4}, "mean_difference": -0.125, "mean_absolute_difference_as_percent_of_the_mean_size": 4.0, "mean_absolute_difference_in_changes_between_members_as_percent_of_their_mean_size": 6.3}, "RPBE against r²SCAN+rVV10": {"on_each_member's_sign": {"agree": 13, "disagree": 0}, "on_each_pair's_order": {"agree": 71, "disagree": 1, "too_close_to_tell": 6}, "mean_difference": -1.71, "mean_absolute_difference_as_percent_of_the_mean_size": 55.4, "mean_absolute_difference_in_changes_between_members_as_percent_of_their_mean_size": 16.1}}}]}